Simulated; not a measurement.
{"formula": "La2CuGa3", "space_group": "Fmmm", "property": "orbital make-up of the electronic states", "method": {"name": "r²SCAN, with Löwdin's projections of the states", "program": "our DFT code", "known_error": "In our tests on 61 crystals, our DFT code and VASP agreed within 0.05 eV on a centre and 1 point on a share nine times in ten, but another choice of orbitals often changes a share by 10 to 60% of itself, and typically moves a centre by 0.1 eV, or by 0.3 for an early metal's d and 0.7 for a metal's p."}, "notes": ["Our DFT code projects the states on free atoms' orbitals, made orthogonal by Löwdin's method, and our own script averages over energy, so counts and shares are approximate.", "A shell's centre is the mean energy of the middle 80% of its filled states, over all its element's atoms, and its marks are the means around their 10% and 90% points. Its count includes its share of the bonds, so a formally empty shell has one too.", "Energies are from the Fermi level, and states are counted down to −12 eV, or −17 for La 5d, Ga 4s and Ga 4p. A shell may have gaps between its marks, so its centre is a mean and needn't be a level. Weight in a distant band can pull a mark far out, and the centre too.", "Densities of states are of both spins, and are converged to about 5%, except beside narrow peaks and in dips. Those at the Fermi level are averaged over about 0.1 eV, so beside a steep edge they take in its tail.", "The rest of the states lies in shells that aren't named, such as most elements' outer s, or in no orbital, as between the atoms. Most metals' empty p shells aren't projected on, so their neighbours' counts and shares take in part of that weight.", "The d shell of La is wide enough to take in part of the neighbours' states, so its weight in the filled states and at the Fermi level can be too high.", "The f shell of La is empty in the free atom, so its count is mixed in from other states, and its weight in the filled states and at the Fermi level depends much on the projection."], "values": {"filled_shells": {"La 5d": {"electrons_per_atom": 2.0, "centre_eV": -1.85, "lower_mark_eV": -6.2, "upper_mark_eV": -0.2}, "La 4f": {"electrons_per_atom": 0.1, "centre_eV": -1.3, "lower_mark_eV": -4.2, "upper_mark_eV": -0.2}, "Cu 3d": {"electrons_per_atom": 9.7, "centre_eV": -3.0, "lower_mark_eV": -3.3, "upper_mark_eV": -2.5}, "Ga 4s": {"electrons_per_atom": 1.1, "centre_eV": -6.28, "lower_mark_eV": -8.0, "upper_mark_eV": -2.8}, "Ga 4p": {"electrons_per_atom": 2.3, "centre_eV": -1.94, "lower_mark_eV": -5.9, "upper_mark_eV": -0.3}}, "states_at_the_fermi_level_per_eV_per_atom": 0.74, "mean_states_per_eV_per_atom_in_ranges_from_the_fermi_level": {"−1.5 to 0 eV": 0.74, "−0.3 to 0 eV": 0.87, "0 to 0.3 eV": 0.55, "0 to 1.5 eV": 0.45}, "shares_at_the_fermi_level_percent": {"La 5d": 49, "Ga 4p": 38, "La 4f": 4, "Cu 3d": 3, "Ga 4s": 1, "the rest": 5}, "states_at_the_fermi_level_per_eV_per_atom_of_its_element": {"La 5d": 1.09, "La 4f": 0.085, "Cu 3d": 0.14, "Ga 4s": 0.01, "Ga 4p": 0.56}}, "structure": {"cell": {"a": 8.5, "b": 8.728, "c": 15.03}, "sites": [["La", "8f", 0.25, 0.25, 0.25], ["La", "8g", 0.2399, 0, 0], ["Cu", "8i", 0, 0, 0.1668], ["Ga", "8i", 0, 0, 0.3324], ["Ga", "16m", 0, 0.2482, 0.4161]], "relaxed_in": "r²SCAN", "starting_structure": "a calculated one from the Alexandria database"}, "ground_state": {"method": "r²SCAN", "program": "our DFT code", "energy_above_hull_meV_per_atom": 23, "magnetic_order": "none"}, "notes_on_the_results": {"notes": ["Within 1.5 eV of the Fermi level the density of states, per eV and atom and averaged over about 0.1 eV, is highest (1.04) at −0.50 eV. It stays above half of that from −1.48 to +0.18 eV. Within 1.5 eV of the Fermi level it is lowest (0.14) at +1.35 eV."]}, "run_times": {"this_property": ["Our DFT code, r²SCAN single point with density of states (12 atoms, 7×7×7 k-mesh, 12×12×12 k-mesh for the density of states): 2.3 min on 16 vCPUs (Intel Xeon)."]}}